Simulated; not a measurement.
{"formula": "Ag2PtCl2F4", "space_group": "C2/m", "property": "effective masses", "method": {"name": "r²SCAN without spin–orbit coupling or phonons, as the bare bands' conductivity masses, averaged over each edge's carriers at 300 K", "program": "The DFT code and BoltzTraP2 26.3.1", "known_error": "We have no test on the edges of a gap that may lie between d levels, whose masses depend strongly on the functional."}, "notes": ["A carrier's mass is the harmonic mean over directions.", "The distance to the next band is the least at one k-point, among the states within 0.1 eV of the edge.", "Spin–orbit coupling on its heavy atoms can change the masses markedly.", "Coordinates of k are in the reciprocal axes of the conventional cell.", "The remaining notes are on the crystal's structure and ground state.", "r²SCAN puts Cu's and Ag's filled d levels too high, so such a compound's gap is typically 1 to 2 eV too narrow, and can close."], "caution": "Some of these results are doubtful; see the notes after them.", "values": {"electron_mass_mₑ": 1.1, "electron_masses_by_direction_mₑ": {"at 9° from a": 0.64, "along b": 1.1, "at 9° from the normal to the ab plane": 4.2}, "electron_density_of_states_mass_mₑ": 2.0, "effective_density_of_conduction_states_at_300_K_per_cm3": 6.9e+19, "conduction_bottom_at": "near k = (0.92, 0, −0.17)", "distance_to_the_next_conduction_band_eV": 1.26, "hole_mass_mₑ": 3.0, "hole_masses_by_direction_mₑ": {"along b": 2.0, "at 13° from the normal to the bc plane": 2.2, "at 13° from c": 15}, "hole_density_of_states_mass_mₑ": 8.8, "effective_density_of_valence_states_at_300_K_per_cm3": 6.5e+20, "valence_top_at": "near k = (0.37, 0.42, 0.27)", "distance_to_the_next_valence_band_eV": 0.18}, "structure": {"cell": {"a": 10.84, "b": 5.651, "c": 4.752, "beta": 99.22}, "sites": [["Ag", "4i", 0.3608, 0, 0.3004], ["Pt", "2a", 0, 0, 0], ["Cl", "4i", 0.1875, 0, 0.8269], ["F", "8j", 0.061, 0.2576, 0.2613]], "relaxed_in": "r²SCAN", "starting_structure": "a calculated one from the Alexandria database"}, "ground_state": {"method": "r²SCAN", "program": "dft", "energy_above_hull_meV_per_atom": 22, "magnetic_order": "none"}, "notes_on_the_results": {"notes": ["The gap of these bands, 1.38 eV, is well under HSE06's with spin–orbit coupling, 2.56, so their edges may be other states than the real ones, or have other shapes."]}, "run_times": {"this_property": ["r²SCAN single point with band energies, 2 runs (9 atoms, 72 k-points): 7 s (bands at 1 k-point) and 16 s (bands at 112 k-points) on 4 vCPUs (Intel Xeon).", "r²SCAN single point with band energies, 4 runs (9 atoms, 72 k-points): from 7 s (bands at 250 k-points) to 16 s (bands at 280 k-points) on 16 vCPUs (Intel Xeon), summing to 41 s.", "BoltzTraP2, band interpolation and Boltzmann transport (9 atoms, 3 bands, 602 irreducible k-points): 8 s on 4 vCPUs (AMD EPYC).", "Together these used 13 vCPU-minutes."]}}